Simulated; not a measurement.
{"formula": "Rb2YZn3F12", "space_group": "R-3m", "property": "electric field gradients and quadrupole couplings", "method": {"name": "r²SCAN", "program": "dft", "known_error": "In our tests on 74 crystals, 83 quadrupole couplings of various elements lay typically 10% from the measured ones, and within 25% four times in five, though small ones can be far off."}, "notes": ["The gradients are for atoms at rest. Vzz is the tensor's principal value of largest size. A coupling is the size of eQVzz/h, for the isotope's tabulated quadrupole moment Q (Stone, IAEA, INDC(NDS)-0833, 2021). A site's number counts its element's sites in the structure's order."], "caution": "Some of these results are doubtful; see the notes after them.", "values": {"sites": {"Rb": {"Vzz_1e21_V_per_m2": -0.62, "asymmetry": 0.0, "isotope": "87Rb", "quadrupole_coupling_size_MHz": 2.0, "highest_NQR_line_MHz": 0.999}, "Y": {"Vzz_1e21_V_per_m2": 9.95, "asymmetry": 0.0}, "Zn": {"Vzz_1e21_V_per_m2": -3.9, "asymmetry": 0.37, "Vzz_axis": "towards a neighbouring F", "isotope": "67Zn", "quadrupole_coupling_size_MHz": 11.5, "highest_NQR_line_MHz": 3.36}, "F1": {"Vzz_1e21_V_per_m2": 14.4, "asymmetry": 0.19}, "F2": {"Vzz_1e21_V_per_m2": 4.21, "asymmetry": 0.5}}}, "structure": {"cell": {"a": 7.333, "c": 18.651}, "sites": [["Rb", "6c", 0, 0, 0.3865], ["Y", "3a", 0, 0, 0], ["Zn", "9d", 0.5, 0, 0.5], ["F", "18h", 0.1298, 0.8702, 0.1743], ["F", "18h", 0.149, 0.851, 0.9421]], "relaxed_in": "r²SCAN", "starting_structure": "a calculated one from the Alexandria database"}, "ground_state": {"method": "r²SCAN", "program": "dft", "energy_above_hull_meV_per_atom": 46, "magnetic_order": "none"}, "notes_on_the_results": {"notes": ["At Rb, Y, F1 and F2, a coarser mesh of k-points may change the gradient by up to a quarter, or by 0.04 × 10²¹ V/m² where it is small.", "The remaining notes are on the crystal's structure and ground state.", "The ground state's Fermi level lies about 0.5 eV below a gap of about 5.3 eV, with 1 hole between them for every 18 atoms.", "By the formula's charges, its anions' p bands have holes, which r²SCAN tends to spread too far. A real crystal would probably trap those, on single anions or between two, and so have a gap."]}, "run_times": {"this_property": ["r²SCAN single point with electric field gradients, 2 runs (18 atoms): 8 s (7×7×7 k-mesh) and 17 s (9×9×9 k-mesh) on 16 vCPUs (Intel Xeon)."]}}